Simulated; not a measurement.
{"formula": "LiZnAsO4·H2O", "space_group": "Pna2_1", "property": "orbital make-up of the electronic states", "method": {"name": "r²SCAN, with Löwdin's projections of the states", "program": "our DFT code", "known_error": "In our tests on 61 crystals, our DFT code and VASP agreed within 0.05 eV on a centre and 1 point on a share nine times in ten, but another choice of orbitals often changes a share by 10 to 60% of itself, and typically moves a centre by 0.1 eV, or by 0.3 for an early metal's d and 0.7 for a metal's p."}, "notes": ["Our DFT code projects the states on free atoms' orbitals, made orthogonal by Löwdin's method, and our own script averages over energy, so counts and shares are approximate.", "A shell's centre is the mean energy of the middle 80% of its filled states, over all its element's atoms, and its marks are the means around their 10% and 90% points. Its count includes its share of the bonds, so a formally empty shell has one too.", "What a shell has below the lowest energy that is counted, as in the 2s bands of N, O and F, is left out, so its count can be short.", "In our tests against measurement (in arXiv:1505.05245 and arXiv:2007.11150), r²SCAN put the d states of Zn and Cd 1.6 to 3.2 eV too high.", "Energies are from the valence-band top, and states are counted down to −12 eV, or −17 for Zn 3d and As 4s. A shell may have gaps between its marks, so its centre is a mean and needn't be a level. Weight in a distant band can pull a mark far out, and the centre too.", "The shares of the highest filled and the lowest empty state are means over any states that are degenerate with them. Those within 0.3 eV can differ, since a flatter band nearby can outweigh that state.", "The remaining notes are on the crystal's structure and ground state.", "The gap in r²SCAN is typically 20 to 30% too narrow, by our tests."], "caution": "Some of these results are doubtful; see the notes after them.", "values": {"filled_shells": {"Zn 3d": {"electrons_per_atom": 9.9, "centre_eV": -3.67, "lower_mark_eV": -5.1, "upper_mark_eV": -1.3}, "H 1s": {"electrons_per_atom": 0.3, "centre_eV": -6.6, "lower_mark_eV": -7.3, "upper_mark_eV": -3.5}, "As 4s": {"electrons_per_atom": 0.5, "centre_eV": -8.31, "lower_mark_eV": -8.5, "upper_mark_eV": -6.6}, "As 4p": {"electrons_per_atom": 1.2, "centre_eV": -4.45, "lower_mark_eV": -5.4, "upper_mark_eV": -2.1}, "O 2p": {"electrons_per_atom": 5.1, "centre_eV": -2.41, "lower_mark_eV": -6.2, "upper_mark_eV": -0.4}}, "shares_within_0.3_eV_of_the_valence_band_top_percent": {"O 2p": 88, "Zn 3d": 10, "the rest": 1}, "shares_within_0.3_eV_of_the_conduction_band_bottom_percent": {"O 2p": 14, "As 4s": 12, "H 1s": 4, "the rest": 71}, "shares_of_the_highest_filled_state_percent": {"O 2p": 88, "Zn 3d": 11, "the rest": 1}, "shares_of_the_lowest_empty_state_percent": {"As 4s": 11, "O 2p": 11, "H 1s": 4, "the rest": 73}}, "structure": {"cell": {"a": 11.032, "b": 8.221, "c": 5.098}, "sites": [["Li", "4a", 0.1827, 0.1737, 0], ["Zn", "4a", 0.1222, 0.3685, 0.499], ["H", "4a", 0.0167, 0.9609, 0.3431], ["H", "4a", 0.035, 0.8312, 0.5677], ["As", "4a", 0.1674, 0.5828, 0.9945], ["O", "4a", 0.0182, 0.0838, 1.0028], ["O", "4a", 0.0418, 0.6842, 0.9034], ["O", "4a", 0.1639, 0.3923, 0.867], ["O", "4a", 0.183, 0.5665, 0.3239], ["O", "4a", 0.2115, 0.1803, 0.3694]], "relaxed_in": "r²SCAN", "starting_structure": "a measured one from the Crystallography Open Database"}, "ground_state": {"method": "r²SCAN", "program": "our DFT code", "energy_above_hull_meV_per_atom": 15, "magnetic_order": "none"}, "notes_on_the_results": {"notes": ["The rest of the states lies in shells that aren't named, such as most elements' outer s, or in no orbital, as between the atoms. At the conduction-band bottom it is so large that the named shells are a poor description. Most metals' empty p shells aren't projected on, so their neighbours' counts and shares take in part of that weight."]}, "run_times": {"this_property": ["Our DFT code, r²SCAN single point with density of states (40 atoms, 45 k-points, 385-point k-mesh for the density of states): 78 s on 16 vCPUs (AMD EPYC)."]}}